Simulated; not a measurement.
{"property": "core-level binding energies and their shifts (XPS)", "surface": "hydroxylated monoclinic HfO₂(-111), with 2.3 terminal OH and 2.3 bridging OH per nm²", "species": "What this step leaves on the surface.", "step": "Co-reactant's ligand exchange, on hydroxylated monoclinic HfO₂(-111), with 2.3 terminal OH and 2.3 bridging OH per nm²: first HfCl₄ binds at O–H and loses Cl as HCl; and in this step H₂O replaces the grafted group's Cl with OH, releasing HCl", "equation": "O–HfCl₃* + H₂O → O–HfCl₂(OH)* + HCl", "notation": "A star marks what is bound to the surface. The atoms before a grafted atom count the surface's hydrogens that its ligands have taken, and it may be bonded to more.", "molecules": ["HfCl₄, hafnium tetrachloride", "H₂O, water", "HCl, hydrogen chloride"], "structure_from": "r²SCAN+rVV10 in our DFT code relaxed it, after a search with a learned potential. In that functional the step's energy is -0.15 eV, where a negative one is downhill. That doesn't show that the step occurs, and the product may have lower forms.", "series": ["Core levels after a step on several surfaces: first HfCl₄ binds at X–H and loses Cl as HCl; and in this step H₂O replaces the grafted group's Cl with OH, releasing HCl, changing the surface", "Core levels after a step on hydroxylated monoclinic HfO₂(-111), with 2.3 terminal OH and 2.3 bridging OH per nm²: first MCl₄ binds at O–H and loses Cl as HCl; and in this step H₂O replaces the grafted group's Cl with OH, releasing HCl, changing the central atom M", "Core levels after a step on hydroxylated monoclinic HfO₂(-111), with 2.3 terminal OH and 2.3 bridging OH per nm²: first HfL₄ binds at O–H and loses L as HL; and in this step H₂O replaces the grafted group's L with OH, releasing HL, changing the ligand L", "Core levels after a step on hydroxylated monoclinic HfO₂(-111), with 2.3 terminal OH and 2.3 bridging OH per nm²: H₂O replaces one Cl of grafted HfCl₄, changing the number of ligands lost to the surface before"], "slab": "The slab was cut from the bulk crystal, with 3 trilayers, of which the lowest is held. Water was split on it, at places that were sought with the learned potential PET-MAD and ranked in r²SCAN+rVV10. Its back has the same ending, which is held too. Here its cell has 79 O, 37 Hf, 12 H and 2 Cl in all, on 1.31 nm², which makes 0.76 of the added species per nm². A terminal OH can lean over to bridge two Hf at almost no change of energy, so an adsorbate can move it. On the like face of ZrO₂ every OH is bridging.", "definition": "A binding energy is the energy that takes one electron out of that atom's core shell, with the other electrons relaxed and the nuclei held, as in the main line of an X-ray photoelectron spectrum (XPS). It counts from the clean face's vacuum level, with the substrate's own lines held where they are on the clean face, as spectra are aligned in practice. A measured spectrum counts from the sample's Fermi level, and so lies several eV lower, so it's the distances between the lines here, the substrate's included, that compare with one. A shift is this line less the other, so that a positive one is a higher binding energy. Its initial-state part is the change in the depth of the shell's Kohn–Sham level without a hole, and its final-state part is the rest, which is negative where the hole is better screened. Satellites, multiplets and vibrations are left out.", "method": "Plane-wave PAW DFT in VASP 6.6.1, in r²SCAN, HSE06 and PBEsol, all on that one structure, with a cutoff of 450 eV, real-space projectors, Gaussian smearing of 0.05 eV, the Γ point, and the Coulomb kernel cut off across the vacuum. The PAW files are O, Hf_sv_GW, H and Cl_GW. Each energy is the difference of two self-consistent total energies, with and without the hole (ΔSCF). The hole is spherical and has no spin, and the rest of the core is frozen. The runs have no spin. The electron leaves the slab. Our own classical correction turns the thin slab, with a hole in every cell, into a thick solid with one hole. It treats the hole as a charge in a layered dielectric (after Komsa and Pasquarello, Phys. Rev. Lett. 110, 095505, 2013), whose permittivity is the slab's own answer to a field in r²SCAN. With a hole the bands' fillings are held, with few or no empty bands, so VASP's warnings of too few bands and of their order are expected. The energy is minimised until a step gains under 3 meV, or for at most 16 steps (twice, if those still gain over 30), in PBEsol from the ground state's orbitals, and then in each other functional from the last one's. That aims at the state which grows out of the ground state, though where the hole pulls an empty level down, electrons can drift into it. Charges are Bader's, from critic2, and count the hole's own. They're only a rough guide to a shift, since a hole makes its atom's basin swell, and the border between two atoms of one element moves easily. So a species' gain of Bader electrons overstates what the hole draws from the slab, most of all where its atom is bonded to the surface. A bond here is a distance within about 0.4 Å of the sum of two covalent radii.", "scale": "The calculation gives only differences, so each functional is made to match one measured line of each element, which no shift depends on: Hf 4f7/2 at 14.2 eV from the Fermi level in hafnium (as given by the X-Ray Data Booklet), with HSE06 made to match r²SCAN on HfCl4 gas instead; Cl 2p3/2 at 207.39 eV in HCl gas (as given by Beach, 1985); O 1s at 539.9 eV in H2O gas (as given by Ozaki et al., 2016). ", "known_errors": "Our lab check was on OH, water and small molecules on oxides, half of them on TiO₂. r²SCAN missed 14 measured shifts between two lines of one element in one sample by 0.30 eV on average, or 11% of their mean size (HSE06 by 0.31 eV and PBEsol by 0.29 eV), and by 1.1 at most, and had the right sign in 14 of the 14 of 0.2 eV or more. It missed 4 distances between lines of unlike elements by 0.34 eV on average, or 0.16% (HSE06 by 0.26 eV and PBEsol by 0.53 eV), and by 0.5 at most. That met our own marks. It had no case like this one, with such a species on this sort of substrate, so these values' errors may be larger. A transition metal's own line in a compound is less sure: r²SCAN missed 6 measured shifts of Ti, Cr, Fe and Co between gases by 0.45 eV on average, or 18% (HSE06 by 0.30 eV). The scale of Hf is set in a metallic crystal, and carries over to other materials less well. On such scales r²SCAN's binding energies of gases were off from measurements by -0.1 to +0.1 eV for Sn, -1.2 to -0.3 eV for Ti, -1.1 to -0.3 eV for Cr, +0.3 to +0.4 eV for Fe and +0.2 to +0.9 eV for Co (at most 0.3%), and no other element was tested. A distance between such a line and another element's has that error too, and shifts between like compounds should be surer. On the molecules by which we chose the PAW files, r²SCAN's shifts differed on average from those of all-electron PySCF, whose whole core relaxes, by 0.04 eV for Hf (2%; 3 molecules; 0.25 eV in the final-state part alone), 0.09 eV for Cl (3%; 7 molecules; 0.03 eV in the final-state part alone) and 0.03 eV for O (2%; 8 molecules; 0.05 eV in the final-state part alone). In tests on a few insulators and semiconductors, a line moved by 0.03 eV on average and 0.16 at most with the holes twice as far apart, at the same coverage (21 holes, in PBEsol); by 0.03 eV on average and 0.10 at most with a thicker slab (9 holes, in PBEsol); by 0.01 eV on average and 0.08 at most with a finer k-mesh (15 holes, in PBEsol); by 0.03 eV on average and 0.13 at most with a cutoff of 600 eV and exact projectors (9 holes, in r²SCAN). Between our thin slabs of one compound, the distance of the substrate's own lines from each other varies by up to about 0.4 eV (0.7 in SrTiO₃). No shift of a surface species from a free molecule was checked against measurements, and such a one also has the error of the face's vacuum level. The lines are for this coverage, and include the field of the species in the other cells. In three PBEsol tests outside metals, a quarter of the coverage moved a line by 0.14 to 0.37 eV, or 14 to 27% of the species' change to the vacuum level. A line also depends on its structure: bonds 0.02 Å shorter moved one molecule's Hf 4f by 0.22 eV.", "not_calculated": "The lines of 1 further sort of atom in or beside the species.", "substrate": {"about": "Its own lines are of a hole on one atom near the clean slab's middle, which is only 5 Å under its outermost atoms, moved by their initial-state shifts to the mean of that element's atoms there.", "binding_energy_eV": {"Hf 4f7/2": {"r²SCAN": 21.33, "HSE06": 21.31, "PBEsol": 20.97}, "O 1s": {"r²SCAN": 535.2, "HSE06": 535.2, "PBEsol": 535.35}}, "standard_deviation_of_those_atoms'_levels_in_r²SCAN_eV": {"Hf": 0.05, "O": 0.21}, "electronic_permittivity_in_the_slab's_middle_in_r²SCAN": 4.5, "change_of_the_vacuum_level_from_the_clean_face's_in_r²SCAN_eV": 0.59}, "lines": [{"line": "Hf 4f7/2", "atom": "Hf1", "which_is": "Hf in Cl2HHfO, bonded to O and 2 Cl, and to 3 O of the surface", "atoms_like_it_with_itself": 1, "bond_lengths_ang": {"O": [2.08], "Cl": [2.35, 2.6], "surface O": [1.98, 2.06, 2.26]}, "height_over_the_clean_face's_outermost_heavy_atom_ang": 0.6, "binding_energy_eV": {"r²SCAN": 21.86, "HSE06": 21.87, "PBEsol": 21.46}, "shifts": [{"from": "the substrate's own line", "eV": {"r²SCAN": 0.53, "HSE06": 0.56, "PBEsol": 0.48}, "initial-state_part_in_r²SCAN_eV": 0.31, "final-state_part_in_r²SCAN_eV": 0.22}, {"from": "free HfCl4's Hf bonded to 4 Cl", "eV": {"r²SCAN": -2.41, "HSE06": -2.4, "PBEsol": -2.43}, "initial-state_part_in_r²SCAN_eV": -1.34, "final-state_part_in_r²SCAN_eV": -1.07}], "in_r²SCAN": {"bader_charge_without_and_with_the_hole_e": [2.54, 2.64], "species'_gain_of_bader_electrons_with_the_hole": 0.48, "correction_for_the_hole's_images_already_included_eV": 2.61}}, {"line": "Cl 2p3/2", "atom": "Cl2", "which_is": "Cl in Cl2HHfO, bonded to Hf, and to Hf of the surface", "atoms_like_it_with_itself": 1, "bond_lengths_ang": {"Hf": [2.6], "surface Hf": [2.76]}, "height_over_the_clean_face's_outermost_heavy_atom_ang": 0.9, "binding_energy_eV": {"r²SCAN": 203.67, "HSE06": 203.68, "PBEsol": 203.69}, "shifts": [{"from": "free HfCl4's Cl bonded to Hf", "eV": {"r²SCAN": -2.46, "HSE06": -2.47, "PBEsol": -2.45}, "initial-state_part_in_r²SCAN_eV": -1.29, "final-state_part_in_r²SCAN_eV": -1.17}], "in_r²SCAN": {"bader_charge_without_and_with_the_hole_e": [-0.71, 0.03], "species'_gain_of_bader_electrons_with_the_hole": 0.22, "correction_for_the_hole's_images_already_included_eV": 2.63}}, {"line": "O 1s", "atom": "O3", "which_is": "O in Cl2HHfO, bonded to H and Hf, and to Hf of the surface", "atoms_like_it_with_itself": 1, "bond_lengths_ang": {"H": [0.97], "Hf": [2.08], "surface Hf": [2.18]}, "height_over_the_clean_face's_outermost_heavy_atom_ang": 0.5, "binding_energy_eV": {"r²SCAN": 536.9, "HSE06": 536.91, "PBEsol": 536.9}, "shifts": [{"from": "the substrate's own line", "eV": {"r²SCAN": 1.7, "HSE06": 1.71, "PBEsol": 1.55}, "initial-state_part_in_r²SCAN_eV": 0.66, "final-state_part_in_r²SCAN_eV": 1.04}, {"from": "free H2O's O bonded to 2 H", "eV": {"r²SCAN": -3.0, "HSE06": -2.99, "PBEsol": -3.0}, "initial-state_part_in_r²SCAN_eV": 0.3, "final-state_part_in_r²SCAN_eV": -3.3}], "in_r²SCAN": {"bader_charge_without_and_with_the_hole_e": [-1.3, -0.84], "species'_gain_of_bader_electrons_with_the_hole": 0.25, "correction_for_the_hole's_images_already_included_eV": 2.57}}, {"line": "Cl 2p3/2", "atom": "Cl4", "which_is": "Cl in Cl2HHfO, bonded to Hf", "atoms_like_it_with_itself": 1, "bond_lengths_ang": {"Hf": [2.35]}, "height_over_the_clean_face's_outermost_heavy_atom_ang": 2.7, "binding_energy_eV": {"r²SCAN": 203.89, "HSE06": 203.91, "PBEsol": 203.89}, "shifts": [{"from": "free HfCl4's Cl bonded to Hf", "eV": {"r²SCAN": -2.24, "HSE06": -2.24, "PBEsol": -2.25}, "initial-state_part_in_r²SCAN_eV": -1.34, "final-state_part_in_r²SCAN_eV": -0.9}], "in_r²SCAN": {"bader_charge_without_and_with_the_hole_e": [-0.65, 0.1], "species'_gain_of_bader_electrons_with_the_hole": 0.23, "correction_for_the_hole's_images_already_included_eV": 2.89}}, {"line": "O 1s", "atom": "O5", "which_is": "surface O bonded to H and Hf, and to Hf of the species", "atoms_like_it_with_itself": 1, "bond_lengths_ang": {"H": [0.96], "Hf": [2.15], "species Hf": [2.06]}, "height_over_the_clean_face's_outermost_heavy_atom_ang": 0.1, "binding_energy_eV": {"r²SCAN": 537.22, "HSE06": 537.23, "PBEsol": 537.2}, "shifts": [{"from": "the substrate's own line", "eV": {"r²SCAN": 2.01, "HSE06": 2.03, "PBEsol": 1.85}, "initial-state_part_in_r²SCAN_eV": 0.95, "final-state_part_in_r²SCAN_eV": 1.06}], "in_r²SCAN": {"bader_charge_without_and_with_the_hole_e": [-1.3, -0.83], "correction_for_the_hole's_images_already_included_eV": 2.52}}, {"line": "Hf 4f7/2", "atom": "Hf6", "which_is": "surface Hf bonded to 6 O, and to Cl of the species", "atoms_like_it_with_itself": 1, "bond_lengths_ang": {"O": [2.05, 2.09, 2.1, 2.11, 2.24, 2.29], "species Cl": [2.76]}, "height_over_the_clean_face's_outermost_heavy_atom_ang": -1.8, "binding_energy_eV": {"r²SCAN": 21.52, "HSE06": 21.52, "PBEsol": 21.15}, "shifts": [{"from": "the substrate's own line", "eV": {"r²SCAN": 0.2, "HSE06": 0.21, "PBEsol": 0.18}, "initial-state_part_in_r²SCAN_eV": 0.17, "final-state_part_in_r²SCAN_eV": 0.03}], "in_r²SCAN": {"bader_charge_without_and_with_the_hole_e": [2.65, 2.77], "correction_for_the_hole's_images_already_included_eV": 2.34}}, {"line": "O 1s", "atom": "O7", "which_is": "surface O bonded to 3 Hf, and to Hf of the species", "atoms_like_it_with_itself": 1, "bond_lengths_ang": {"Hf": [2.13, 2.22, 2.24], "species Hf": [2.26]}, "height_over_the_clean_face's_outermost_heavy_atom_ang": -1.5, "binding_energy_eV": {"r²SCAN": 535.12, "HSE06": 535.14, "PBEsol": 535.27}, "shifts": [{"from": "the substrate's own line", "eV": {"r²SCAN": -0.08, "HSE06": -0.05, "PBEsol": -0.08}, "initial-state_part_in_r²SCAN_eV": -0.15, "final-state_part_in_r²SCAN_eV": 0.07}], "in_r²SCAN": {"bader_charge_without_and_with_the_hole_e": [-1.34, -0.82], "correction_for_the_hole's_images_already_included_eV": 2.4}}, {"line": "Hf 4f7/2", "atom": "Hf8", "which_is": "surface Hf bonded to 6 O, and to O of the species", "atoms_like_it_with_itself": 1, "bond_lengths_ang": {"O": [2.02, 2.08, 2.09, 2.19, 2.22, 2.3], "species O": [2.18]}, "height_over_the_clean_face's_outermost_heavy_atom_ang": -1.7, "binding_energy_eV": {"r²SCAN": 21.41, "HSE06": 21.4, "PBEsol": 21.05}, "shifts": [{"from": "the substrate's own line", "eV": {"r²SCAN": 0.09, "HSE06": 0.09, "PBEsol": 0.07}, "initial-state_part_in_r²SCAN_eV": 0.0, "final-state_part_in_r²SCAN_eV": 0.09}], "in_r²SCAN": {"bader_charge_without_and_with_the_hole_e": [2.64, 2.78], "correction_for_the_hole's_images_already_included_eV": 2.36}}], "agreement_of_the_functionals": {"shifts_whose_sign_they_agree_on": 8, "shifts_whose_sign_they_disagree_on": 0, "other_shifts_within_0.1_eV_of_zero_in_one_or_more": 2, "their_mean_span": "0.06 eV, or 4% of the shifts' mean size"}, "clean_face's_top_atoms'_binding_energies_in_r²SCAN_eV": ["O bonded to H and Hf, 0.0 Å deep: 535.96", "Hf bonded to 7 O, 1.9 Å deep: 21.28", "Hf bonded to 7 O, 2.2 Å deep: 21.59", "O bonded to H and 2 Hf, 0.6 Å deep: 536.22", "O bonded to 3 Hf, 1.3 Å deep: 534.75", "O bonded to 3 Hf, 1.2 Å deep: 535.15", "Hf bonded to 6 O, 1.9 Å deep: 21.52", "O bonded to 4 Hf, 2.8 Å deep: 535.51", "O bonded to 3 Hf, 2.0 Å deep: 534.75", "O bonded to 3 Hf, 1.7 Å deep: 535.11", "O bonded to 3 Hf, 3.2 Å deep: 535.19"], "structure": {"about": "In Å, with z along the outward normal. The atoms with lines are numbered, and the rest of the species and the slab's nearest atoms follow.", "cell_ang": [[11.87, 0.0, 0.0], [-4.945, 11.033, 0.0], [0.0, 0.0, 24.0]], "atoms": ["Hf1 0.00 0.00 0.00", "Cl2 -1.14 2.32 0.34", "O3 -1.99 -0.61 -0.10", "Cl4 0.85 -0.68 2.09", "O5 1.65 1.13 -0.49", "Hf6 -1.53 2.64 -2.37", "O7 -0.32 0.76 -2.11", "Hf8 -1.80 -0.89 -2.26", "H -2.62 0.10 0.08", "H 2.53 1.02 -0.11", "O 0.13 -1.57 -1.19", "O -0.65 -1.68 -3.73", "O -1.46 2.30 -4.40", "O -2.63 -2.77 -2.00", "O -3.52 -0.82 -3.43", "O -2.80 1.03 -1.94", "O 0.51 3.15 -2.46", "O -1.95 4.65 -1.94", "Hf 1.65 1.35 -2.63", "O -3.60 3.07 -3.24", "O 3.67 0.96 -2.00", "O 2.02 -0.62 -3.24", "O 1.21 1.33 -4.78", "H -3.54 4.30 -0.04", "H -4.20 -2.91 -0.04", "Hf -4.72 -2.39 -2.55", "Hf 1.04 -2.58 -2.77", "Hf -3.24 3.17 -5.31", "Hf -4.03 5.00 -2.53", "Hf -4.59 1.06 -2.87", "O -1.80 -0.21 -5.73"]}, "run_times": ["the ground state of a slab in VASP, in PBEsol and then r²SCAN and then HSE06, with its answer to a field (130 atoms): 3,622 s on 16 vCPUs (AMD EPYC).", "a core hole of a slab in VASP, in PBEsol and then r²SCAN and then HSE06, 8 runs (130 atoms): 1,813 to 3,179 s each on 16 vCPUs (AMD EPYC, Intel Xeon)."]}